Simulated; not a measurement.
{"material": "amorphous Zr₀.₇Sr₀.₃O₁.₇ on 4H-SiC", "family": "amorphous insulators on GaN and silicon carbide", "design": {"channel": "4H-SiC", "host": "Zr", "guest": "Sr", "share": 0.3, "nitrogen": 0}, "what": "one periodic stack of amorphous Zr₀.₇Sr₀.₃O₁.₇ and 4H-SiC(0001), with two interfaces", "formula": "Sr10Zr24C120H24O70Si120", "method": "Quenched from the melt with the learned potential PET-MAD, and partly relaxed in r²SCAN with the channel's inner planes held. The barriers use this stack's line-up, HSE06 edges for the channel, and dielectric-dependent PBE0 edges for the vibrating glass. The channel is two mirrored halves, whose backs are capped with hydrogen and face each other across a gap.", "check_against_measurements": {"summary": "Barriers for holes were compared with 18 photoemission values from three groups, mostly of simple oxides on GaN. A change of insulator within one group's values was 0.63 eV off, against 1.03 eV for predicting no change, but among the metal oxides alone it was hardly better than predicting no change. Barriers for electrons failed the same check (1.6 eV off, no better than no change), and oxynitrides, the interface's own dipole and the other properties are unchecked.", "properties": {"barrier for holes": {"bar": "missed, with an error in a change of 0.63 eV, where 0.5 was allowed and predicting no change gives 1.03", "least_change_taken_as_resolved": "0.65 eV"}}, "failed": {"barrier for electrons": "an error in a change of 1.63 eV, against a bar of 0.50 and 1.60 for predicting no change"}}, "known_limit": "Against 12 measured cases on GaN and SiC, ten of this method's conduction edges were within about 0.8 eV, as often high as low. MgO's was about 3 eV too low, and that of an oxide of Al and Ti 1.5 eV too high. So a change in the barrier for electrons between insulators was no better than predicting none.", "caveats": ["By our own rule, a cell is partly crystallised if its cations' strongest Bragg peak is over half a perfect crystal's. Glassy ones have 0.15 to 0.4 of it, and some lie between.", "The hybrid's gaps of these glasses can miss those of real films by about 2 eV either way. Silica's is 9.9 eV against a measured 8.9 (Afanas'ev and Stesmans, 2000), and MgO's barriers on GaN are 2.3 eV for holes and 0.1 for electrons, against a measured 1.2 and 2.8 (Supardan and colleagues, 2019)."], "quench_ps": 13.8, "partly_crystallised": false, "strongest_bragg_peak_of_the_cations": 0.396, "barriers_ev": {"electrons": 0.439, "holes": 2.237}, "r2scan_gap_at_one_k_point_ev": 1.952, "largest_force_left_ev_angstrom": 0.113, "structure_from_learned_potential": {"lattice_angstrom": [[9.228, 5.328, 0.0], [-9.228, 5.328, 0.0], [0.0, 0.0, 44.801]], "sites_fractional": [["Si", 0.9946, 0.4915, 0.6128], ["Si", 0.1689, 0.8422, 0.6127], ["Si", 0.0014, 0.008, 0.6115], ["Si", 0.1711, 0.3407, 0.6112], ["Si", 0.3361, 0.6723, 0.6122], ["Si", 0.3317, 0.1721, 0.6107], ["Si", 0.5026, 0.5034, 0.6132], ["Si", 0.6666, 0.8374, 0.6121], ["Si", 0.4975, 0.0059, 0.6101], ["Si", 0.6673, 0.3321, 0.6109], ["Si", 0.8327, 0.6622, 0.6134], ["Si", 0.8299, 0.1644, 0.6097], ["C", 0.1642, 0.6677, 0.6001], ["C", 0.3319, 0.0049, 0.5968], ["C", 0.1672, 0.1722, 0.597], ["C", 0.3377, 0.5062, 0.598], ["C", 0.5002, 0.8382, 0.5977], ["C", 0.5014, 0.337, 0.5981], ["C", 0.668, 0.6691, 0.599], ["C", 0.8326, 0.9997, 0.597], ["C", 0.6653, 0.1676, 0.5962], ["C", 0.8335, 0.4989, 0.5976], ["C", 0.9984, 0.8355, 0.5993], ["C", 0.0005, 0.3319, 0.5973], ["Si", 0.1658, 0.6667, 0.5565], ["Si", 0.3328, 0.0007, 0.5551], ["Si", 0.1665, 0.1675, 0.5552], ["Si", 0.3345, 0.5012, 0.5557], ["Si", 0.5, 0.8339, 0.5555], ["Si", 0.5003, 0.3343, 0.5557], ["Si", 0.6669, 0.6669, 0.5562], ["Si", 0.8331, 0.9994, 0.5552], ["Si", 0.6663, 0.1669, 0.5548], ["Si", 0.8335, 0.5, 0.5557], ["Si", 0.9994, 0.8334, 0.5563], ["Si", 0.0002, 0.3332, 0.5554], ["C", 0.1667, 0.5, 0.5416], ["C", 0.3333, 0.8333, 0.5416], ["C", 0.1667, 1.0, 0.5416], ["C", 0.3333, 0.3333, 0.5416], ["C", 0.5, 0.6667, 0.5416], ["C", 0.5, 0.1667, 0.5416], ["C", 0.6667, 0.5, 0.5416], ["C", 0.8333, 0.8333, 0.5416], ["C", 0.6667, 1.0, 0.5416], ["C", 0.8333, 0.3333, 0.5416], ["C", 0.0, 0.6667, 0.5416], ["C", 0.0, 0.1667, 0.5416], ["Si", 0.1667, 0.5, 0.4993], ["Si", 0.3333, 0.8333, 0.4993], ["Si", 0.1667, 1.0, 0.4993], ["Si", 0.3333, 0.3333, 0.4993], ["Si", 0.5, 0.6667, 0.4993], ["Si", 0.5, 0.1667, 0.4993], ["Si", 0.6667, 0.5, 0.4993], ["Si", 0.8333, 0.8333, 0.4993], ["Si", 0.6667, 1.0, 0.4993], ["Si", 0.8333, 0.3333, 0.4993], ["Si", 0.0, 0.6667, 0.4993], ["Si", 0.0, 0.1667, 0.4993], ["C", 0.1667, 0.6667, 0.4852], ["C", 0.3333, 0.0, 0.4852], ["C", 0.1667, 0.1667, 0.4852], ["C", 0.3333, 0.5, 0.4852], ["C", 0.5, 0.8333, 0.4852], ["C", 0.5, 0.3333, 0.4852], ["C", 0.6667, 0.6667, 0.4852], ["C", 0.8333, 0.0, 0.4852], ["C", 0.6667, 0.1667, 0.4852], ["C", 0.8333, 0.5, 0.4852], ["C", 0.0, 0.8333, 0.4852], ["C", 0.0, 0.3333, 0.4852], ["Si", 0.1667, 0.6667, 0.4431], ["Si", 0.3333, 0.0, 0.4431], ["Si", 0.1667, 0.1667, 0.4431], ["Si", 0.3333, 0.5, 0.4431], ["Si", 0.5, 0.8333, 0.4431], ["Si", 0.5, 0.3333, 0.4431], ["Si", 0.6667, 0.6667, 0.4431], ["Si", 0.8333, 0.0, 0.4431], ["Si", 0.6667, 0.1667, 0.4431], ["Si", 0.8333, 0.5, 0.4431], ["Si", 0.0, 0.8333, 0.4431], ["Si", 0.0, 0.3333, 0.4431], ["C", 1.0, 0.5, 0.4292], ["C", 0.1667, 0.8333, 0.4292], ["C", 0.0, 0.0, 0.4292], ["C", 0.1667, 0.3333, 0.4292], ["C", 0.3333, 0.6667, 0.4292], ["C", 0.3333, 0.1667, 0.4292], ["C", 0.5, 0.5, 0.4292], ["C", 0.6667, 0.8333, 0.4292], ["C", 0.5, 1.0, 0.4292], ["C", 0.6667, 0.3333, 0.4292], ["C", 0.8333, 0.6667, 0.4292], ["C", 0.8333, 0.1667, 0.4292], ["Si", 1.0, 0.5, 0.3869], ["Si", 0.1667, 0.8333, 0.3869], ["Si", 0.0, 0.0, 0.3869], ["Si", 0.1667, 0.3333, 0.3869], ["Si", 0.3333, 0.6667, 0.3869], ["Si", 0.3333, 0.1667, 0.3869], ["Si", 0.5, 0.5, 0.3869], ["Si", 0.6667, 0.8333, 0.3869], ["Si", 0.5, 1.0, 0.3869], ["Si", 0.6667, 0.3333, 0.3869], ["Si", 0.8333, 0.6667, 0.3869], ["Si", 0.8333, 0.1667, 0.3869], ["C", 0.1667, 0.6667, 0.3728], ["C", 0.3333, 0.0, 0.3728], ["C", 0.1667, 0.1667, 0.3728], ["C", 0.3333, 0.5, 0.3728], ["C", 0.5, 0.8333, 0.3728], ["C", 0.5, 0.3333, 0.3728], ["C", 0.6667, 0.6667, 0.3728], ["C", 0.8333, 0.0, 0.3728], ["C", 0.6667, 0.1667, 0.3728], ["C", 0.8333, 0.5, 0.3728], ["C", 0.0, 0.8333, 0.3728], ["C", 0.0, 0.3333, 0.3728], ["H", 0.1667, 0.6667, 0.3489], ["H", 0.3333, 0.0, 0.3489], ["H", 0.1667, 0.1667, 0.3489], ["H", 0.3333, 0.5, 0.3489], ["H", 0.5, 0.8333, 0.3489], ["H", 0.5, 0.3333, 0.3489], ["H", 0.6667, 0.6667, 0.3489], ["H", 0.8333, 0.0, 0.3489], ["H", 0.6667, 0.1667, 0.3489], ["H", 0.8333, 0.5, 0.3489], ["H", 0.0, 0.8333, 0.3489], ["H", 0.0, 0.3333, 0.3489], ["Si", 0.007, 0.5022, 0.9975], ["Si", 0.1668, 0.8408, 0.9991], ["Si", 0.9997, 0.0031, 0.9989], ["Si", 0.1668, 0.3329, 0.0], ["Si", 0.3352, 0.6684, 0.0091], ["Si", 0.3345, 0.171, 0.9988], ["Si", 0.5042, 0.5034, 0.9995], ["Si", 0.6672, 0.8345, 0.0004], ["Si", 0.4947, 0.9969, 0.9987], ["Si", 0.6691, 0.3359, 0.997], ["Si", 0.8333, 0.6726, 0.999], ["Si", 0.8309, 0.1667, 0.9991], ["C", 0.1689, 0.6726, 0.0135], ["C", 0.3325, 0.0035, 0.0135], ["C", 0.1669, 0.1673, 0.0138], ["C", 0.3345, 0.5002, 0.0143], ["C", 0.5019, 0.8355, 0.0149], ["C", 0.5017, 0.3357, 0.0129], ["C", 0.6668, 0.6682, 0.0143], ["C", 0.8338, 0.0009, 0.0139], ["C", 0.6631, 0.166, 0.0129], ["C", 0.8377, 0.5042, 0.0118], ["C", 0.0005, 0.8368, 0.0135], ["C", 0.0011, 0.335, 0.0134], ["Si", 0.1658, 0.6678, 0.0568], ["Si", 0.3333, 0.0015, 0.0558], ["Si", 0.1661, 0.166, 0.0559], ["Si", 0.3336, 0.4991, 0.0571], ["Si", 0.5014, 0.8348, 0.0573], ["Si", 0.5008, 0.3334, 0.0554], ["Si", 0.6672, 0.6666, 0.0562], ["Si", 0.834, 0.0004, 0.0559], ["Si", 0.6658, 0.167, 0.0553], ["Si", 0.8338, 0.5001, 0.0549], ["Si", 0.0001, 0.8343, 0.0558], ["Si", 0.9993, 0.3332, 0.0556], ["C", 0.1667, 0.5, 0.0701], ["C", 0.3333, 0.8333, 0.0701], ["C", 0.1667, 1.0, 0.0701], ["C", 0.3333, 0.3333, 0.0701], ["C", 0.5, 0.6667, 0.0701], ["C", 0.5, 0.1667, 0.0701], ["C", 0.6667, 0.5, 0.0701], ["C", 0.8333, 0.8333, 0.0701], ["C", 0.6667, 1.0, 0.0701], ["C", 0.8333, 0.3333, 0.0701], ["C", 0.0, 0.6667, 0.0701], ["C", 0.0, 0.1667, 0.0701], ["Si", 0.1667, 0.5, 0.1124], ["Si", 0.3333, 0.8333, 0.1124], ["Si", 0.1667, 1.0, 0.1124], ["Si", 0.3333, 0.3333, 0.1124], ["Si", 0.5, 0.6667, 0.1124], ["Si", 0.5, 0.1667, 0.1124], ["Si", 0.6667, 0.5, 0.1124], ["Si", 0.8333, 0.8333, 0.1124], ["Si", 0.6667, 1.0, 0.1124], ["Si", 0.8333, 0.3333, 0.1124], ["Si", 0.0, 0.6667, 0.1124], ["Si", 0.0, 0.1667, 0.1124], ["C", 0.1667, 0.6667, 0.1265], ["C", 0.3333, 0.0, 0.1265], ["C", 0.1667, 0.1667, 0.1265], ["C", 0.3333, 0.5, 0.1265], ["C", 0.5, 0.8333, 0.1265], ["C", 0.5, 0.3333, 0.1265], ["C", 0.6667, 0.6667, 0.1265], ["C", 0.8333, 0.0, 0.1265], ["C", 0.6667, 0.1667, 0.1265], ["C", 0.8333, 0.5, 0.1265], ["C", 0.0, 0.8333, 0.1265], ["C", 0.0, 0.3333, 0.1265], ["Si", 0.1667, 0.6667, 0.1686], ["Si", 0.3333, 0.0, 0.1686], ["Si", 0.1667, 0.1667, 0.1686], ["Si", 0.3333, 0.5, 0.1686], ["Si", 0.5, 0.8333, 0.1686], ["Si", 0.5, 0.3333, 0.1686], ["Si", 0.6667, 0.6667, 0.1686], ["Si", 0.8333, 0.0, 0.1686], ["Si", 0.6667, 0.1667, 0.1686], ["Si", 0.8333, 0.5, 0.1686], ["Si", 0.0, 0.8333, 0.1686], ["Si", 0.0, 0.3333, 0.1686], ["C", 1.0, 0.5, 0.1825], ["C", 0.1667, 0.8333, 0.1825], ["C", 0.0, 0.0, 0.1825], ["C", 0.1667, 0.3333, 0.1825], ["C", 0.3333, 0.6667, 0.1825], ["C", 0.3333, 0.1667, 0.1825], ["C", 0.5, 0.5, 0.1825], ["C", 0.6667, 0.8333, 0.1825], ["C", 0.5, 1.0, 0.1825], ["C", 0.6667, 0.3333, 0.1825], ["C", 0.8333, 0.6667, 0.1825], ["C", 0.8333, 0.1667, 0.1825], ["Si", 1.0, 0.5, 0.2248], ["Si", 0.1667, 0.8333, 0.2248], ["Si", 0.0, 0.0, 0.2248], ["Si", 0.1667, 0.3333, 0.2248], ["Si", 0.3333, 0.6667, 0.2248], ["Si", 0.3333, 0.1667, 0.2248], ["Si", 0.5, 0.5, 0.2248], ["Si", 0.6667, 0.8333, 0.2248], ["Si", 0.5, 1.0, 0.2248], ["Si", 0.6667, 0.3333, 0.2248], ["Si", 0.8333, 0.6667, 0.2248], ["Si", 0.8333, 0.1667, 0.2248], ["C", 0.1667, 0.6667, 0.2389], ["C", 0.3333, 0.0, 0.2389], ["C", 0.1667, 0.1667, 0.2389], ["C", 0.3333, 0.5, 0.2389], ["C", 0.5, 0.8333, 0.2389], ["C", 0.5, 0.3333, 0.2389], ["C", 0.6667, 0.6667, 0.2389], ["C", 0.8333, 0.0, 0.2389], ["C", 0.6667, 0.1667, 0.2389], ["C", 0.8333, 0.5, 0.2389], ["C", 0.0, 0.8333, 0.2389], ["C", 0.0, 0.3333, 0.2389], ["H", 0.1667, 0.6667, 0.2628], ["H", 0.3333, 0.0, 0.2628], ["H", 0.1667, 0.1667, 0.2628], ["H", 0.3333, 0.5, 0.2628], ["H", 0.5, 0.8333, 0.2628], ["H", 0.5, 0.3333, 0.2628], ["H", 0.6667, 0.6667, 0.2628], ["H", 0.8333, 0.0, 0.2628], ["H", 0.6667, 0.1667, 0.2628], ["H", 0.8333, 0.5, 0.2628], ["H", 0.0, 0.8333, 0.2628], ["H", 0.0, 0.3333, 0.2628], ["O", 0.0402, 0.9377, 0.7907], ["O", 0.7263, 0.3131, 0.8167], ["O", 0.8278, 0.6414, 0.6497], ["Zr", 0.8457, 0.2786, 0.6804], ["O", 0.1853, 0.1871, 0.9106], ["O", 0.664, 0.8484, 0.6488], ["O", 0.4094, 0.9719, 0.815], ["O", 0.3244, 0.1715, 0.9616], ["O", 0.4911, 0.6573, 0.8552], ["O", 0.1753, 0.9492, 0.848], ["Zr", 0.6415, 0.8648, 0.8745], ["Zr", 0.6473, 0.7267, 0.7423], ["O", 0.5887, 0.3615, 0.7596], ["O", 0.19, 0.3577, 0.6479], ["Zr", 0.6015, 0.5561, 0.8687], ["O", 0.001, 0.4231, 0.844], ["Sr", 0.8478, 0.8299, 0.6799], ["Zr", 0.8082, 0.5382, 0.7419], ["O", 0.3236, 0.1764, 0.6473], ["O", 0.5268, 0.7483, 0.7056], ["O", 0.4708, 0.2396, 0.7018], ["O", 0.3526, 0.308, 0.7895], ["Sr", 0.6705, 0.0726, 0.7943], ["O", 0.4542, 0.8617, 0.8883], ["Zr", 0.6133, 0.4207, 0.6794], ["Zr", 0.4571, 0.0196, 0.8603], ["O", 0.4394, 0.3816, 0.8887], ["O", 0.799, 0.8087, 0.8464], ["O", 0.3735, 0.897, 0.699], ["Zr", 0.3478, 0.3873, 0.9326], ["O", 0.1859, 0.3361, 0.9642], ["O", 0.28, 0.5097, 0.9158], ["Zr", 0.0633, 0.936, 0.7428], ["O", 0.6399, 0.9981, 0.8445], ["O", 0.674, 0.3408, 0.9611], ["Zr", 0.8225, 0.8483, 0.803], ["O", 0.78, 0.989, 0.9073], ["O", 0.0415, 0.521, 0.9622], ["Zr", 0.5515, 0.3339, 0.8063], ["O", 0.6165, 0.1935, 0.878], ["Sr", 0.2951, 0.7373, 0.9364], ["O", 0.9193, 0.4724, 0.765], ["Zr", 0.5617, 0.9251, 0.6785], ["O", 0.1073, 0.6927, 0.8901], ["Zr", 0.807, 0.8463, 0.9344], ["O", 0.3192, 0.0371, 0.8985], ["Zr", 0.2709, 0.1742, 0.8689], ["O", 0.3147, 0.3614, 0.7008], ["O", 0.184, 0.869, 0.6489], ["Zr", 0.1343, 0.1979, 0.6791], ["O", 0.0123, 0.6863, 0.8235], ["O", 0.7731, 0.6754, 0.7707], ["Sr", 0.9989, 0.2496, 0.9263], ["O", 0.8284, 0.6955, 0.9629], ["O", 0.8086, 0.1511, 0.6455], ["Zr", 0.003, 0.7643, 0.868], ["O", 0.9776, 0.7264, 0.7242], ["O", 0.487, 0.0143, 0.6469], ["O", 0.598, 0.5181, 0.8234], ["O", 0.6857, 0.0977, 0.7007], ["Zr", 0.1963, 0.8657, 0.805], ["Sr", 0.6389, 0.1366, 0.9303], ["Zr", 0.1133, 0.1975, 0.7956], ["O", 0.1265, 0.3872, 0.791], ["O", 0.4402, 0.54, 0.7503], ["O", 0.6702, 0.7025, 0.9026], ["O", 0.668, 0.3227, 0.6476], ["O", 0.1515, 0.02, 0.6991], ["Sr", 0.309, 0.741, 0.7432], ["O", 0.2271, 0.6808, 0.7967], ["Sr", 0.2341, 0.5779, 0.8697], ["Sr", 0.8724, 0.539, 0.9316], ["O", 0.6632, 0.579, 0.7116], ["O", 0.21, 0.5685, 0.7047], ["Zr", 0.1801, 0.0082, 0.9327], ["O", 0.8742, 0.3497, 0.9025], ["O", 0.0086, 0.0346, 0.6478], ["O", 0.9993, 0.0009, 0.9613], ["O", 0.5085, 0.501, 0.6505], ["Sr", 0.4025, 0.5678, 0.803], ["Zr", 0.3904, 0.3328, 0.7431], ["O", 0.9768, 0.4571, 0.6487], ["O", 0.9928, 0.2368, 0.6969], ["Zr", 0.8057, 0.3623, 0.8636], ["Zr", 0.3356, 0.0418, 0.6788], ["O", 0.4695, 0.9618, 0.9635], ["O", 0.7982, 0.5493, 0.8731], ["O", 0.4339, 0.2074, 0.8415], ["O", 0.1633, 0.221, 0.8395], ["O", 0.662, 0.8332, 0.9643], ["O", 0.4956, 0.5042, 0.9632], ["O", 0.1655, 0.8496, 0.9621], ["O", 0.8907, 0.0627, 0.7985], ["Zr", 0.0267, 0.5046, 0.8029], ["Zr", 0.3556, 0.5567, 0.6834], ["O", 0.8283, 0.1625, 0.9636], ["O", 0.2248, 0.9041, 0.76], ["O", 0.1703, 0.1641, 0.75], ["O", 0.6246, 0.8134, 0.7816], ["O", 0.8503, 0.8968, 0.7324], ["Sr", 0.0708, 0.6602, 0.6807], ["O", 0.7994, 0.4301, 0.7013], ["O", 0.3503, 0.6801, 0.6489], ["O", 0.9896, 0.8662, 0.9077]]}, "structure_after_r2scan": {"lattice_angstrom": [[9.228, 5.328, 0.0], [-9.228, 5.328, 0.0], [0.0, 0.0, 44.801]], "sites_fractional": [["Si", 0.9929, 0.4867, 0.6128], ["Si", 0.1681, 0.8383, 0.6123], ["Si", 0.0006, 0.0036, 0.6114], ["Si", 0.1705, 0.3368, 0.6114], ["Si", 0.3359, 0.6692, 0.6122], ["Si", 0.332, 0.1683, 0.6113], ["Si", 0.5031, 0.5001, 0.6132], ["Si", 0.6661, 0.8343, 0.6119], ["Si", 0.4976, 0.0021, 0.6105], ["Si", 0.6667, 0.3294, 0.611], ["Si", 0.8345, 0.6612, 0.6133], ["Si", 0.8306, 0.1616, 0.6094], ["C", 0.1636, 0.6641, 0.6002], ["C", 0.3326, 0.0021, 0.597], ["C", 0.1675, 0.1691, 0.5974], ["C", 0.3372, 0.5028, 0.5983], ["C", 0.4998, 0.8352, 0.5977], ["C", 0.5007, 0.3337, 0.5982], ["C", 0.6682, 0.6665, 0.5991], ["C", 0.8324, 0.9967, 0.5968], ["C", 0.6652, 0.1649, 0.5965], ["C", 0.8329, 0.4964, 0.5977], ["C", 0.9992, 0.8334, 0.5988], ["C", 0.001, 0.3292, 0.5972], ["Si", 0.1655, 0.6659, 0.5565], ["Si", 0.333, 0.0005, 0.5553], ["Si", 0.1667, 0.1671, 0.5554], ["Si", 0.3344, 0.5006, 0.5558], ["Si", 0.5, 0.8336, 0.5555], ["Si", 0.5001, 0.3337, 0.5557], ["Si", 0.667, 0.6665, 0.5563], ["Si", 0.8331, 0.9988, 0.5552], ["Si", 0.6661, 0.1663, 0.5549], ["Si", 0.8334, 0.4994, 0.5557], ["Si", 0.9994, 0.8331, 0.5561], ["Si", 0.0004, 0.3327, 0.5553], ["C", 0.1667, 0.5, 0.5416], ["C", 0.3333, 0.8333, 0.5416], ["C", 0.1667, 1.0, 0.5416], ["C", 0.3333, 0.3333, 0.5416], ["C", 0.5, 0.6667, 0.5416], ["C", 0.5, 0.1667, 0.5416], ["C", 0.6667, 0.5, 0.5416], ["C", 0.8333, 0.8333, 0.5416], ["C", 0.6667, 1.0, 0.5416], ["C", 0.8333, 0.3333, 0.5416], ["C", 0.0, 0.6667, 0.5416], ["C", 0.0, 0.1667, 0.5416], ["Si", 0.1667, 0.5, 0.4993], ["Si", 0.3333, 0.8333, 0.4993], ["Si", 0.1667, 1.0, 0.4993], ["Si", 0.3333, 0.3333, 0.4993], ["Si", 0.5, 0.6667, 0.4993], ["Si", 0.5, 0.1667, 0.4993], ["Si", 0.6667, 0.5, 0.4993], ["Si", 0.8333, 0.8333, 0.4993], ["Si", 0.6667, 1.0, 0.4993], ["Si", 0.8333, 0.3333, 0.4993], ["Si", 0.0, 0.6667, 0.4993], ["Si", 0.0, 0.1667, 0.4993], ["C", 0.1667, 0.6667, 0.4852], ["C", 0.3333, 0.0, 0.4852], ["C", 0.1667, 0.1667, 0.4852], ["C", 0.3333, 0.5, 0.4852], ["C", 0.5, 0.8333, 0.4852], ["C", 0.5, 0.3333, 0.4852], ["C", 0.6667, 0.6667, 0.4852], ["C", 0.8333, 0.0, 0.4852], ["C", 0.6667, 0.1667, 0.4852], ["C", 0.8333, 0.5, 0.4852], ["C", 0.0, 0.8333, 0.4852], ["C", 0.0, 0.3333, 0.4852], ["Si", 0.1667, 0.6667, 0.4431], ["Si", 0.3333, 0.0, 0.4431], ["Si", 0.1667, 0.1667, 0.4431], ["Si", 0.3333, 0.5, 0.4431], ["Si", 0.5, 0.8333, 0.4431], ["Si", 0.5, 0.3333, 0.4431], ["Si", 0.6667, 0.6667, 0.4431], ["Si", 0.8333, 0.0, 0.4431], ["Si", 0.6667, 0.1667, 0.4431], ["Si", 0.8333, 0.5, 0.4431], ["Si", 0.0, 0.8333, 0.4431], ["Si", 0.0, 0.3333, 0.4431], ["C", 1.0, 0.5, 0.4292], ["C", 0.1667, 0.8333, 0.4292], ["C", 0.0, 0.0, 0.4292], ["C", 0.1667, 0.3333, 0.4292], ["C", 0.3333, 0.6667, 0.4292], ["C", 0.3333, 0.1667, 0.4292], ["C", 0.5, 0.5, 0.4292], ["C", 0.6667, 0.8333, 0.4292], ["C", 0.5, 1.0, 0.4292], ["C", 0.6667, 0.3333, 0.4292], ["C", 0.8333, 0.6667, 0.4292], ["C", 0.8333, 0.1667, 0.4292], ["Si", 1.0, 0.5, 0.3869], ["Si", 0.1667, 0.8333, 0.3869], ["Si", 0.0, 0.0, 0.3869], ["Si", 0.1667, 0.3333, 0.3869], ["Si", 0.3333, 0.6667, 0.3869], ["Si", 0.3333, 0.1667, 0.3869], ["Si", 0.5, 0.5, 0.3869], ["Si", 0.6667, 0.8333, 0.3869], ["Si", 0.5, 1.0, 0.3869], ["Si", 0.6667, 0.3333, 0.3869], ["Si", 0.8333, 0.6667, 0.3869], ["Si", 0.8333, 0.1667, 0.3869], ["C", 0.1667, 0.6667, 0.3728], ["C", 0.3333, 0.0, 0.3728], ["C", 0.1667, 0.1667, 0.3728], ["C", 0.3333, 0.5, 0.3728], ["C", 0.5, 0.8333, 0.3728], ["C", 0.5, 0.3333, 0.3728], ["C", 0.6667, 0.6667, 0.3728], ["C", 0.8333, 0.0, 0.3728], ["C", 0.6667, 0.1667, 0.3728], ["C", 0.8333, 0.5, 0.3728], ["C", 0.0, 0.8333, 0.3728], ["C", 0.0, 0.3333, 0.3728], ["H", 0.1667, 0.6667, 0.3489], ["H", 0.3333, 0.0, 0.3489], ["H", 0.1667, 0.1667, 0.3489], ["H", 0.3333, 0.5, 0.3489], ["H", 0.5, 0.8333, 0.3489], ["H", 0.5, 0.3333, 0.3489], ["H", 0.6667, 0.6667, 0.3489], ["H", 0.8333, 0.0, 0.3489], ["H", 0.6667, 0.1667, 0.3489], ["H", 0.8333, 0.5, 0.3489], ["H", 0.0, 0.8333, 0.3489], ["H", 0.0, 0.3333, 0.3489], ["Si", 0.0063, 0.5006, 0.9981], ["Si", 0.1658, 0.8385, 0.9997], ["Si", 0.9983, 0.0006, 0.9991], ["Si", 0.165, 0.3306, 1.0], ["Si", 0.3344, 0.6665, 0.0096], ["Si", 0.3332, 0.1687, 0.9991], ["Si", 0.5025, 0.5013, 0.9998], ["Si", 0.6668, 0.8326, 0.0006], ["Si", 0.4926, 0.9938, 0.999], ["Si", 0.6669, 0.3328, 0.9973], ["Si", 0.8318, 0.6696, 0.9993], ["Si", 0.8298, 0.1649, 0.9991], ["C", 0.1682, 0.6709, 0.0139], ["C", 0.3318, 0.0018, 0.0138], ["C", 0.1656, 0.1654, 0.0138], ["C", 0.3329, 0.4982, 0.0143], ["C", 0.5014, 0.8333, 0.0151], ["C", 0.5005, 0.334, 0.0131], ["C", 0.6656, 0.6662, 0.0144], ["C", 0.833, 0.9997, 0.0139], ["C", 0.662, 0.1637, 0.013], ["C", 0.8363, 0.5018, 0.0119], ["C", 0.9991, 0.8345, 0.0137], ["C", 0.9998, 0.3329, 0.0135], ["Si", 0.166, 0.6676, 0.057], ["Si", 0.3332, 0.0013, 0.0558], ["Si", 0.1656, 0.1655, 0.0558], ["Si", 0.3333, 0.4987, 0.0572], ["Si", 0.5013, 0.8343, 0.0574], ["Si", 0.5007, 0.3331, 0.0554], ["Si", 0.667, 0.6662, 0.0561], ["Si", 0.8339, 1.0, 0.0558], ["Si", 0.6654, 0.1664, 0.0552], ["Si", 0.8335, 0.4996, 0.0549], ["Si", 0.9999, 0.8341, 0.0558], ["Si", 0.999, 0.3325, 0.0556], ["C", 0.1667, 0.5, 0.0701], ["C", 0.3333, 0.8333, 0.0701], ["C", 0.1667, 1.0, 0.0701], ["C", 0.3333, 0.3333, 0.0701], ["C", 0.5, 0.6667, 0.0701], ["C", 0.5, 0.1667, 0.0701], ["C", 0.6667, 0.5, 0.0701], ["C", 0.8333, 0.8333, 0.0701], ["C", 0.6667, 1.0, 0.0701], ["C", 0.8333, 0.3333, 0.0701], ["C", 0.0, 0.6667, 0.0701], ["C", 0.0, 0.1667, 0.0701], ["Si", 0.1667, 0.5, 0.1124], ["Si", 0.3333, 0.8333, 0.1124], ["Si", 0.1667, 1.0, 0.1124], ["Si", 0.3333, 0.3333, 0.1124], ["Si", 0.5, 0.6667, 0.1124], ["Si", 0.5, 0.1667, 0.1124], ["Si", 0.6667, 0.5, 0.1124], ["Si", 0.8333, 0.8333, 0.1124], ["Si", 0.6667, 1.0, 0.1124], ["Si", 0.8333, 0.3333, 0.1124], ["Si", 0.0, 0.6667, 0.1124], ["Si", 0.0, 0.1667, 0.1124], ["C", 0.1667, 0.6667, 0.1265], ["C", 0.3333, 0.0, 0.1265], ["C", 0.1667, 0.1667, 0.1265], ["C", 0.3333, 0.5, 0.1265], ["C", 0.5, 0.8333, 0.1265], ["C", 0.5, 0.3333, 0.1265], ["C", 0.6667, 0.6667, 0.1265], ["C", 0.8333, 0.0, 0.1265], ["C", 0.6667, 0.1667, 0.1265], ["C", 0.8333, 0.5, 0.1265], ["C", 0.0, 0.8333, 0.1265], ["C", 0.0, 0.3333, 0.1265], ["Si", 0.1667, 0.6667, 0.1686], ["Si", 0.3333, 0.0, 0.1686], ["Si", 0.1667, 0.1667, 0.1686], ["Si", 0.3333, 0.5, 0.1686], ["Si", 0.5, 0.8333, 0.1686], ["Si", 0.5, 0.3333, 0.1686], ["Si", 0.6667, 0.6667, 0.1686], ["Si", 0.8333, 0.0, 0.1686], ["Si", 0.6667, 0.1667, 0.1686], ["Si", 0.8333, 0.5, 0.1686], ["Si", 0.0, 0.8333, 0.1686], ["Si", 0.0, 0.3333, 0.1686], ["C", 1.0, 0.5, 0.1825], ["C", 0.1667, 0.8333, 0.1825], ["C", 0.0, 0.0, 0.1825], ["C", 0.1667, 0.3333, 0.1825], ["C", 0.3333, 0.6667, 0.1825], ["C", 0.3333, 0.1667, 0.1825], ["C", 0.5, 0.5, 0.1825], ["C", 0.6667, 0.8333, 0.1825], ["C", 0.5, 1.0, 0.1825], ["C", 0.6667, 0.3333, 0.1825], ["C", 0.8333, 0.6667, 0.1825], ["C", 0.8333, 0.1667, 0.1825], ["Si", 1.0, 0.5, 0.2248], ["Si", 0.1667, 0.8333, 0.2248], ["Si", 0.0, 0.0, 0.2248], ["Si", 0.1667, 0.3333, 0.2248], ["Si", 0.3333, 0.6667, 0.2248], ["Si", 0.3333, 0.1667, 0.2248], ["Si", 0.5, 0.5, 0.2248], ["Si", 0.6667, 0.8333, 0.2248], ["Si", 0.5, 1.0, 0.2248], ["Si", 0.6667, 0.3333, 0.2248], ["Si", 0.8333, 0.6667, 0.2248], ["Si", 0.8333, 0.1667, 0.2248], ["C", 0.1667, 0.6667, 0.2389], ["C", 0.3333, 0.0, 0.2389], ["C", 0.1667, 0.1667, 0.2389], ["C", 0.3333, 0.5, 0.2389], ["C", 0.5, 0.8333, 0.2389], ["C", 0.5, 0.3333, 0.2389], ["C", 0.6667, 0.6667, 0.2389], ["C", 0.8333, 0.0, 0.2389], ["C", 0.6667, 0.1667, 0.2389], ["C", 0.8333, 0.5, 0.2389], ["C", 0.0, 0.8333, 0.2389], ["C", 0.0, 0.3333, 0.2389], ["H", 0.1667, 0.6667, 0.2628], ["H", 0.3333, 0.0, 0.2628], ["H", 0.1667, 0.1667, 0.2628], ["H", 0.3333, 0.5, 0.2628], ["H", 0.5, 0.8333, 0.2628], ["H", 0.5, 0.3333, 0.2628], ["H", 0.6667, 0.6667, 0.2628], ["H", 0.8333, 0.0, 0.2628], ["H", 0.6667, 0.1667, 0.2628], ["H", 0.8333, 0.5, 0.2628], ["H", 0.0, 0.8333, 0.2628], ["H", 0.0, 0.3333, 0.2628], ["O", 0.036, 0.913, 0.7917], ["O", 0.7388, 0.3071, 0.8163], ["O", 0.837, 0.6461, 0.6495], ["Zr", 0.8439, 0.264, 0.6804], ["O", 0.186, 0.1806, 0.9109], ["O", 0.661, 0.8416, 0.6487], ["O", 0.4094, 0.9596, 0.8128], ["O", 0.3232, 0.1672, 0.9621], ["O", 0.4889, 0.6413, 0.8555], ["O", 0.1887, 0.9252, 0.8494], ["Zr", 0.6345, 0.8487, 0.8746], ["Zr", 0.6375, 0.7027, 0.7426], ["O", 0.5869, 0.3417, 0.7601], ["O", 0.1893, 0.3501, 0.6485], ["Zr", 0.6057, 0.5463, 0.8687], ["O", 0.0006, 0.4023, 0.8467], ["Sr", 0.8396, 0.8231, 0.68], ["Zr", 0.8046, 0.5173, 0.7416], ["O", 0.3259, 0.1705, 0.6483], ["O", 0.518, 0.7243, 0.7053], ["O", 0.4625, 0.2166, 0.7033], ["O", 0.3514, 0.2874, 0.7905], ["Sr", 0.6686, 0.0491, 0.793], ["O", 0.4449, 0.8428, 0.8874], ["Zr", 0.5954, 0.3975, 0.6799], ["Zr", 0.4545, 0.0026, 0.8584], ["O", 0.4427, 0.3713, 0.8895], ["O", 0.796, 0.7847, 0.8471], ["O", 0.3609, 0.8756, 0.6996], ["Zr", 0.3466, 0.3823, 0.9328], ["O", 0.1833, 0.3327, 0.9641], ["O", 0.2789, 0.5032, 0.9155], ["Zr", 0.0576, 0.9144, 0.743], ["O", 0.6319, 0.9748, 0.8434], ["O", 0.6693, 0.3348, 0.9614], ["Zr", 0.816, 0.8207, 0.8032], ["O", 0.774, 0.9767, 0.9071], ["O", 0.0426, 0.5214, 0.9629], ["Zr", 0.5538, 0.3172, 0.8064], ["O", 0.6185, 0.1706, 0.8771], ["Sr", 0.2858, 0.7281, 0.9363], ["O", 0.9296, 0.4665, 0.7644], ["Zr", 0.5471, 0.9006, 0.6786], ["O", 0.0985, 0.6757, 0.8927], ["Zr", 0.8036, 0.8366, 0.9345], ["O", 0.3193, 0.0294, 0.9001], ["Zr", 0.28, 0.1652, 0.8705], ["O", 0.3163, 0.347, 0.7007], ["O", 0.1819, 0.8614, 0.6486], ["Zr", 0.133, 0.183, 0.679], ["O", 0.0087, 0.6641, 0.8256], ["O", 0.7657, 0.6504, 0.7708], ["Sr", 0.9948, 0.2363, 0.9259], ["O", 0.8267, 0.6893, 0.9632], ["O", 0.8148, 0.1467, 0.6451], ["Zr", 0.003, 0.7515, 0.8688], ["O", 0.972, 0.7061, 0.7241], ["O", 0.4844, 0.0041, 0.6476], ["O", 0.5963, 0.4999, 0.8237], ["O", 0.6808, 0.0766, 0.6991], ["Zr", 0.1928, 0.8409, 0.8053], ["Sr", 0.6323, 0.1287, 0.9307], ["Zr", 0.1083, 0.1707, 0.7967], ["O", 0.1147, 0.3589, 0.7933], ["O", 0.4326, 0.5171, 0.7518], ["O", 0.6669, 0.689, 0.9035], ["O", 0.6631, 0.3161, 0.6477], ["O", 0.1435, 0.0021, 0.6993], ["Sr", 0.2737, 0.6982, 0.7431], ["O", 0.22, 0.6547, 0.7993], ["Sr", 0.2359, 0.5766, 0.8695], ["Sr", 0.8678, 0.5295, 0.9323], ["O", 0.6539, 0.5555, 0.7124], ["O", 0.1942, 0.5428, 0.702], ["Zr", 0.1774, 0.0016, 0.9336], ["O", 0.8647, 0.3357, 0.9047], ["O", 0.0065, 0.0242, 0.6479], ["O", 0.9969, 0.9962, 0.9615], ["O", 0.5062, 0.4936, 0.6507], ["Sr", 0.3961, 0.5442, 0.8039], ["Zr", 0.3865, 0.3118, 0.7439], ["O", 0.9729, 0.4475, 0.6486], ["O", 0.9887, 0.2163, 0.6972], ["Zr", 0.8055, 0.3473, 0.865], ["Zr", 0.3287, 0.0231, 0.6788], ["O", 0.4649, 0.9546, 0.964], ["O", 0.7965, 0.5339, 0.8745], ["O", 0.4404, 0.1935, 0.8424], ["O", 0.1598, 0.1882, 0.8402], ["O", 0.6626, 0.8306, 0.9644], ["O", 0.4921, 0.5017, 0.9635], ["O", 0.1631, 0.8447, 0.9628], ["O", 0.8858, 0.036, 0.7995], ["Zr", 0.0139, 0.476, 0.8047], ["Zr", 0.3442, 0.5357, 0.6813], ["O", 0.8261, 0.1602, 0.9636], ["O", 0.2128, 0.8742, 0.7603], ["O", 0.1687, 0.1421, 0.7511], ["O", 0.6201, 0.7892, 0.7825], ["O", 0.844, 0.8735, 0.7338], ["Sr", 0.0605, 0.6508, 0.6791], ["O", 0.7872, 0.4077, 0.7014], ["O", 0.3518, 0.6766, 0.649], ["O", 0.9893, 0.8588, 0.908]]}, "definitions": "The barrier for holes is the channel's valence edge less the insulator's, and that for electrons is the insulator's conduction edge less the channel's. By our own rule, the glass's valence edge passes over one filled level for every 20 anions, which in oxides usually puts it 0.2 to 0.7 eV under the highest, and with nitrogen can put it further. Its conduction edge passes over up to as many empty levels that are spread over fewer than ten atoms.", "run_times": ["r²SCAN and HSE06 on the channel's crystal (8 atoms): 8 s on 16 vCPUs (Intel Xeon).", "melt, quench and vibrations of the glass with PET-MAD, 6 runs (100 atoms): 2,258 to 2,387 s each on 4 vCPUs (AMD EPYC).", "r²SCAN relaxation of the glass in the DFT code, 6 runs (100 atoms): 114 to 453 s each on 16 vCPUs (AMD EPYC, Intel Xeon).", "levels of the glass in the DFT code, once with HSE06 and twice with dielectric-dependent PBE0, 6 runs (100 atoms): 224 to 895 s each on 16 vCPUs (AMD EPYC, Intel Xeon).", "melt and quench of the insulator on the channel with PET-MAD, 10 runs (272 atoms): 865 to 20,184 s each on 16 vCPUs (AMD EPYC, Intel Xeon).", "r²SCAN relaxation of the stack in the DFT code, 10 runs (368 atoms): 160 to 778 s each on 16 vCPUs (AMD EPYC, Intel Xeon)."]}